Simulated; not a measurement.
{"formula": "Ge4TeSe3", "space_group": "R3m", "property": "band gap under pressure", "method": {"name": "r²SCAN+rVV10, from cells of slightly less and more volume with the shape and atoms relaxed, at 0 K", "program": "dft", "known_error": "In our tests of r²SCAN on nine mostly stiff crystals without moments, the gap's dE/d ln V was on average 1.0 eV from the measured one and its dE/dP 7 meV per GPa, though a soft crystal's error per GPa can be many times that."}, "notes": ["The remaining notes are on the crystal's structure and ground state.", "The ground state's two gaps alone don't show whether spin–orbit coupling has inverted the bands.", "With spin–orbit coupling a gap in r²SCAN+rVV10 is usually too narrow, unless the bands are inverted, so it needn't be nearer the real one than the gap without."], "caution": "Some of these results are doubtful; see the notes after them.", "values": {"gap_slope_with_pressure_meV_per_GPa": -32.0, "gap_slope_with_log_volume_eV": 1.01, "least_direct_gap_slope_with_log_volume_eV": 1.03, "hydrostatic_bulk_modulus_GPa": 31.6}, "measured": ["Measured on Ge4TeSe3 (alloy, P63mc): bulk modulus 20 GPa (synchrotron powder XRD in a diamond anvil cell)."], "structure": {"cell": {"a": 7.955, "c": 10.702}, "sites": [["Ge", "3a", 0, 0, 0], ["Ge", "9b", 0.1599, 0.8401, 0.3338], ["Te", "3a", 0, 0, 0.5296], ["Se", "9b", 0.1672, 0.8328, 0.8763]], "relaxed_in": "r²SCAN+rVV10", "starting_structure": "an ordered model of a disordered alloy, made by putting other elements into a structure from the Materials Project or the Crystallography Open Database and relaxing it with the learned potential PET-OMat"}, "ground_state": {"method": "r²SCAN+rVV10", "program": "dft", "energy_above_hull_meV_per_atom": 65, "band_gap_eV": 0.22, "band_gap_with_spin_orbit_eV": 0.11, "magnetic_order": "none"}, "notes_on_the_results": {"notes": ["With 1% less and more volume (steps of 0.01 in ln V), and the shape and atoms relaxed, the pressure changes by +0.33 and −0.30 GPa, which is a bulk modulus of 31.6 GPa. Each 1% of volume changes a by 0.06% and c by 0.87%.", "The r²SCAN+rVV10 gap changes by −9 meV when squeezed and by +11 meV when stretched, so dE/d ln V is 1.01 eV and dE/dP is −32.0 meV per GPa.", "The least direct gap changes by −10 meV when squeezed and by +11 meV when stretched, so its dE/d ln V is 1.03 eV and its dE/dP is −32.7 meV per GPa.", "Spin–orbit coupling may invert the bands, and these values, which leave it out, could then be far off.", "The remaining notes are on the crystal's structure and ground state.", "In r²SCAN+rVV10, a gap as narrow as this crystal's is often half the real one, or less."]}, "run_times": {"this_property": ["r²SCAN+rVV10 relaxation in a fixed cell, 7 runs (8 atoms, 200 k-points): from 7 s (1 step) to 17 s (5 steps) on 16 vCPUs (AMD EPYC), summing to 72 s.", "r²SCAN+rVV10 single point with band energies, 3 runs (8 atoms, 112 k-points, bands at 102 k-points): 7 to 9 s each on 16 vCPUs (AMD EPYC), summing to 24 s.", "Together these used 26 vCPU-minutes."]}}